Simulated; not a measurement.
{"formula": "TaNbWMo3", "space_group": "P2_1/m", "property": "Bader charges", "method": {"name": "r²SCAN, with Bader's analysis of the density", "program": "our DFT code", "known_error": "In our tests on over 100 crystals, our DFT code's and VASP's mean charges of an element differed by 0.01 e in the median, and by about 0.3 e at most, in perchlorates, where our DFT code's match a calculation with all the electrons."}, "notes": ["Sites are numbered by element in the order of the structure's list, and are given only where an element's atoms differ by 0.05 e or more.", "A Bader charge is not an oxidation state: in a salt it's usually smaller, and in an alloy it also counts how the atoms share the space.", "Our own script averages the atoms' charges, and gives any maximum of the density on a bond between two like atoms of a non-metal or metalloid to those atoms.", "Electrons between the atoms, as in an electride, count as an atom's unless the density has a maximum there.", "The values leave out spin–orbit coupling."], "values": {"mean_charges_e": {"Ta": 0.44, "Nb": 0.4, "W": -0.27, "Mo": -0.19}, "charges_of_unlike_sites_e": {"Mo1": -0.12, "Mo2": -0.16, "Mo3": -0.29}, "mean_basin_volumes_Å3": {"Ta": 15.9, "Nb": 15.3, "W": 17.5, "Mo": 16.5}}, "structure": {"cell": {"a": 7.167, "b": 3.192, "c": 9.053, "beta": 108.48}, "sites": [["Ta", "2e", 0.164, 0.25, 0.2881], ["Nb", "2e", 0.4929, 0.25, 0.6264], ["W", "2e", 0.5006, 0.25, 0.1216], ["Mo", "2e", 0.1691, 0.25, 0.7953], ["Mo", "2e", 0.8337, 0.25, 0.962], ["Mo", "2e", 0.8398, 0.25, 0.4566]], "relaxed_in": "r²SCAN", "starting_structure": "a calculated one from the Alexandria database"}, "ground_state": {"method": "r²SCAN", "program": "our DFT code", "energy_above_hull_meV_per_atom": 47, "magnetic_order": "none"}, "run_times": {"this_property": ["Our DFT code, r²SCAN single point with Bader charges (12 atoms, 480 k-points): 14 s on 16 vCPUs (AMD EPYC)."]}}